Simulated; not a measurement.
{"formula": "Mg2AuGe", "space_group": "P4/mmm", "property": "relaxed structure and formation energy", "method": {"name": "r²SCAN", "program": "dft", "known_error": "On alloys and other crystals with few anions or none in our tests, it missed measured formation enthalpies by 0.05 eV per atom and volumes by 1.5% on average. Its competing phases and elements may have used any of our builds. Put on one zero, their energies agreed within 0.13 meV per atom in nine of ten, but about one magnetic run in fifty ended in another state."}, "notes": ["A learned potential took the relaxation's first steps, and DFT finished it. No distortion of lower symmetry was looked for, except any that an order of spins or orbitals brings, so the crystal may be unstable against one.", "The values with spin–orbit coupling rest on a further run, with no atom moved. All the others leave it out.", "The hull is built from a list of measured and predicted phases of these elements, in the same method. Most of those were relaxed by a learned potential and then loosely by DFT, which in a few left the potential's cell as it was.", "In our tests the cohesive energies of 22 transition metals missed by 0.4 eV per atom on average, and a compound carries its elements' errors in proportion.", "The states at the Fermi level are averaged over about 0.1 eV.", "The formation energy is relative to hcp Mg, fcc Au and diamond Ge.", "Our list of phases has no other structure of this formula, so none was compared."], "values": {"formation_energy_eV_per_atom": -0.319, "energy_above_hull_meV_per_atom": 118, "cohesive_energy_eV_per_atom": 3.0, "band_gap_eV": 0.0, "states_at_fermi_level_per_eV_per_atom": 0.31, "unenhanced_sommerfeld_coefficient_mJ_per_K2_per_mol_of_atoms": 0.72, "density_g_per_cm3": 7.23, "volume_Å3_per_atom": 18.27, "magnetic_order": "none", "formation_energy_with_spin_orbit_eV_per_atom": -0.324, "band_gap_with_spin_orbit_eV": 0.0, "states_at_fermi_level_with_spin_orbit_per_eV_per_atom": 0.29, "dimensions_of_bonding": 3, "is_polar": false, "nearest_neighbours_Å": {"Mg–Au": 2.82, "Mg–Ge": 2.93}, "neighbours": {"Mg": "4 Au at 2.82 Å, 4 Ge at 2.93 Å and 5 Mg (4 at 3.23 and 1 at 3.31 Å)", "Au": "8 Mg at 2.82 Å and 4 Au at 3.23 Å", "Ge": "8 Mg at 2.93 Å"}, "shortest_distances_of_other_pairs_Å": {"Ge–Ge": 3.23, "Au–Ge": 3.49}, "lowest_mixture_of_other_formulas": [{"formula": "MgAu", "space_group": "Pm-3m", "share_of_atoms": 0.5, "formation_energy_eV_per_atom": -0.61, "structure_is_from": "the Materials Project"}, {"formula": "Mg2Ge", "space_group": "Fm-3m", "share_of_atoms": 0.375, "formation_energy_eV_per_atom": -0.351, "structure_is_from": "the Materials Project"}, {"formula": "Ge", "share_of_atoms": 0.125}], "energy_above_that_mixture_meV_per_atom": 118}, "structure": {"cell": {"a": 3.234, "c": 6.989}, "sites": [["Mg", "2g", 0, 0, 0.2369], ["Au", "1c", 0.5, 0.5, 0], ["Ge", "1d", 0.5, 0.5, 0.5]], "relaxed_in": "r²SCAN", "before_relaxation": {"source": "a calculated one from the Alexandria database", "space_group": "P4/mmm", "cell": {"a": 3.282, "c": 6.989}, "sites": [["Mg", "2g", 0, 0, 0.2361], ["Au", "1c", 0.5, 0.5, 0], ["Ge", "1d", 0.5, 0.5, 0.5]]}}, "notes_on_the_results": {"notes": ["No lower state came from starting with parallel or opposed spins."]}, "run_times": {"relaxation_and_ground_state": ["The learned potential PET-MAD, first guess at the structure, which DFT may not use (4 atoms): 15 s on 4 vCPUs (AMD EPYC).", "r²SCAN single point, 10 runs: from 5 s (4 atoms, 486 k-points, light settings) to 19 s (8 atoms, 216 k-points, spin-polarised, light settings) on 4 vCPUs (AMD EPYC), summing to 90 s.", "r²SCAN relaxation (4 atoms, 512 k-points, 6 steps): 11 s on 4 vCPUs (AMD EPYC).", "r²SCAN relaxation (4 atoms, 2,800 k-points, 12 steps): 19 s on 16 vCPUs (AMD EPYC).", "r²SCAN single point with band energies (4 atoms, 576 k-points, bands at 270 k-points): 10 s on 4 vCPUs (AMD EPYC).", "r²SCAN single point with density of states (4 atoms, 2,000 k-points): 11 s on 4 vCPUs (AMD EPYC).", "r²SCAN+SOC single point with density of states (4 atoms, 2,000 k-points): 22 s on 16 vCPUs (AMD EPYC).", "Together these used 20 vCPU-minutes."]}}